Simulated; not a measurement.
{"formula": "Li3CuS2", "space_group": "Ibam", "property": "electric field gradients and quadrupole couplings", "method": {"name": "r²SCAN", "program": "dft", "known_error": "In our tests on 74 crystals, 83 quadrupole couplings of various elements lay typically 10% from the measured ones, and within 25% four times in five, though small ones can be far off."}, "notes": ["The gradients are for atoms at rest. Vzz is the tensor's principal value of largest size. A coupling is the size of eQVzz/h, for the isotope's tabulated quadrupole moment Q (Stone, IAEA, INDC(NDS)-0833, 2021). A site's number counts its element's sites in the structure's order.", "The remaining notes are on the crystal's structure and ground state.", "r²SCAN puts Cu's and Ag's filled d levels too high, so such a compound's gap is typically 0.6 to 1.1 eV too narrow, and can close."], "structure": {"cell": {"a": 5.692, "b": 11.235, "c": 6.008}, "sites": [["Li", "4a", 0, 0, 0.25], ["Li", "8g", 0, 0.2642, 0.25], ["Cu", "4d", 0.5, 0, 0], ["S", "8j", 0.2283, 0.1331, 0]], "relaxed_in": "r²SCAN", "starting_structure": "a calculated one from the Materials Project"}, "values": {"sites": {"Li1": {"Vzz_1e21_V_per_m2": 0.027, "asymmetry": 0.01, "isotope": "7Li", "quadrupole_coupling_size_MHz": 0.026, "highest_NQR_line_MHz": 0.013}, "Li2": {"Vzz_1e21_V_per_m2": -0.057, "asymmetry": 0.61, "isotope": "7Li", "quadrupole_coupling_size_MHz": 0.056, "highest_NQR_line_MHz": 0.029}, "Cu": {"Vzz_1e21_V_per_m2": -10.2, "asymmetry": 0.19, "Vzz_axis": "towards a neighbouring S", "isotope": "63Cu", "quadrupole_coupling_size_MHz": 54.4, "highest_NQR_line_MHz": 27.4}, "S": {"Vzz_1e21_V_per_m2": 4.33, "asymmetry": 0.06, "isotope": "33S", "quadrupole_coupling_size_MHz": 7.26, "highest_NQR_line_MHz": 3.63}}}, "ground_state": {"method": "r²SCAN", "program": "dft", "energy_above_hull_meV_per_atom": 7, "magnetic_order": "none"}, "notes_on_the_results": {"notes": ["By Löwdin's projections, Cu's d orbitals hold 9.80 electrons, and dxy + dx²−y² − (dxz + dyz)/2 − dz² is +0.15, with z along the axis of Vzz. These counts move charge from anions to cations, so they compare only between sites with like neighbours, and to about 0.03 electron. A positive imbalance makes Vzz more positive, but uneven p orbitals, which aren't counted, often outweigh it."]}, "run_times": {"this_property": ["r²SCAN single point with electric field gradients (12 atoms, 200 k-points): 8 s on 4 vCPUs (Intel Xeon).", "r²SCAN single point (12 atoms, 200 k-points): 12 s on 4 vCPUs (Intel Xeon).", "Together these used 80 vCPU-seconds."]}}